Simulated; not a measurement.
{"formula": "CaZnAsI", "space_group": "R-3m", "property": "effective masses", "method": {"name": "r²SCAN+rVV10 without spin–orbit coupling or phonons, as the bare bands' conductivity masses, averaged over each edge's carriers at 300 K", "program": "The DFT code and BoltzTraP2 26.3.1", "known_error": "In our tests against HSE06 with spin–orbit coupling, r²SCAN's mean masses were 8% off for the electrons of 12 semiconductors and 13% off for the holes of nine, which were mostly too light."}, "notes": ["A carrier's mass is the harmonic mean over directions.", "The distance to the next band is the least at one k-point, among the states within 0.1 eV of the edge.", "Spin–orbit coupling on its heavy atoms can change the masses markedly.", "Spin–orbit coupling splits a degenerate valence top, and can make the holes' density-of-states mass lighter.", "Values are capped at 50 mₑ. A heavier mass is only rough, and the interpolation's noise can make it far too light.", "Coordinates of k are in the reciprocal axes of the conventional cell.", "The remaining notes are on the crystal's structure and ground state.", "With spin–orbit coupling a gap in r²SCAN+rVV10 is usually too narrow, so it needn't be nearer the real one than the gap without."], "caution": "The crystal's structure or ground state is in some doubt; see the notes after the results.", "values": {"electron_mass_mₑ": 0.16, "electron_masses_by_direction_mₑ": {"in the ab plane": 0.11, "along c": "over 50"}, "electron_density_of_states_mass_mₑ": 0.46, "effective_density_of_conduction_states_at_300_K_per_cm3": 7.9e+18, "conduction_bottom_at": "zone-boundary point k = (0, 0, 1.5)", "distance_to_the_next_conduction_band_eV": 1.05, "hole_mass_mₑ": 0.72, "hole_masses_by_direction_mₑ": {"in the ab plane": 0.48, "along c": 38}, "hole_density_of_states_mass_mₑ": 1.7, "effective_density_of_valence_states_at_300_K_per_cm3": 5.6e+19, "valence_top_at": "Γ", "distance_to_the_next_valence_band_eV": 0.0}, "structure": {"cell": {"a": 4.206, "c": 42.523}, "sites": [["Ca", "6c", 0, 0, 0.081], ["Zn", "6c", 0, 0, 0.3119], ["As", "6c", 0, 0, 0.3724], ["I", "6c", 0, 0, 0.2079]], "relaxed_in": "r²SCAN+rVV10", "starting_structure": "a calculated one from the Alexandria database"}, "ground_state": {"method": "r²SCAN+rVV10", "program": "dft", "energy_above_hull_meV_per_atom": 20, "magnetic_order": "none"}, "notes_on_the_results": {"notes": ["The conduction band comes within 0.02 eV of its bottom at Γ too.", "Electrons, whose edge lies at the zone-boundary point k = (0, 0, 1.5): 0.11 mₑ in the ab plane and over 29000 along c, with a harmonic mean of 0.16. Their band comes within 0.02 eV of that edge at Γ, where the gap counts as direct. Their density-of-states mass, with all bands and valleys, is 0.46 mₑ. At the edge's own wavevector, the next band lies 1.20 eV higher. Among the states within 0.1 eV of the edge, that vertical distance falls to about 1.05 eV.", "Two bands meet at the valence top, to within 5 meV.", "The remaining notes are on the crystal's structure and ground state.", "At its size, the gap in r²SCAN+rVV10 is typically 20 to 40% too narrow, by our tests, and can be under half the real one."]}, "run_times": {"this_property": ["r²SCAN+rVV10 single point with band energies, 2 runs (8 atoms, 49 k-points): 5 s (bands at 1 k-point) and 8 s (bands at 30 k-points) on 4 vCPUs (Intel Xeon).", "r²SCAN+rVV10 single point with band energies, 5 runs (8 atoms, 49 k-points): from 7 s (bands at 153 k-points) to 13 s (bands at 320 k-points) on 16 vCPUs (AMD EPYC), summing to 48 s.", "BoltzTraP2, band interpolation and Boltzmann transport (8 atoms, 4 bands, 493 irreducible k-points): 12 s on 4 vCPUs (AMD EPYC).", "Together these used 14 vCPU-minutes."]}}